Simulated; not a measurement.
{"formula": "K4AgZn3F12", "space_group": "Im-3m", "property": "effective masses", "method": {"name": "r²SCAN without spin–orbit coupling or phonons, as the bare bands' conductivity masses, averaged over each edge's carriers at 300 K", "program": "The DFT code and BoltzTraP2 26.3.1"}, "notes": ["The distance to the next band is the least at one k-point, among the states within 0.1 eV of the edge.", "The masses are averaged over magnetic domains.", "The moments are held in their order, which a real crystal may have lost at 300 K. Another order, even of nearly the same energy, can halve or double a heavy mass.", "The calculated cell is nearly 8 copies of a smaller one. That folds the bands, so the next band can be the same one, brought from another wavevector.", "The remaining notes are on the crystal's structure and ground state.", "r²SCAN can choose the wrong magnetic order, or give one to a crystal that really has none."], "caution": "Some of these results are doubtful; see the notes after them.", "values": {"electron_mass_mₑ": 9.4, "electron_density_of_states_mass_mₑ": 9.4, "effective_density_of_conduction_states_at_300_K_per_cm3": 7.2e+20, "distance_to_the_next_conduction_band_of_its_spin_eV": 3.82, "hole_mass_mₑ": 1.5, "hole_density_of_states_mass_mₑ": 1.5, "effective_density_of_valence_states_at_300_K_per_cm3": 4.4e+19, "distance_to_the_next_valence_band_of_its_spin_eV": 0.25}, "structure": {"cell": {"a": 8.253}, "sites": [["K", "8c", 0.25, 0.25, 0.25], ["Ag", "2a", 0, 0, 0], ["Zn", "6b", 0, 0.5, 0.5], ["F", "12d", 0.25, 0, 0.5], ["F", "12e", 0.2635, 0, 0]], "relaxed_in": "r²SCAN", "starting_structure": "a calculated one from the Alexandria database"}, "ground_state": {"method": "r²SCAN", "program": "dft", "energy_above_hull_meV_per_atom": 22, "magnetic_order": "antiferromagnetic"}, "notes_on_the_results": {"notes": ["The gap of these bands, 0.23 eV, is well under HSE06's, 1.89, so their edges may be other states than the real ones, or have other shapes.", "The remaining notes are on the crystal's structure and ground state.", "A distortion to a lower symmetry strains the crystal by up to 1.5% and shifts atoms by up to 0.07 Å, which is averaged out in the structure that is given.", "Without a U, the gap in r²SCAN of a compound with moments on an open d shell can be several times too narrow."], "on_the_method": {"known_error": "We have no test on magnets or on bands as narrow as its electrons', whose masses depend strongly on the functional, and whose real carriers often hop as small polarons."}}, "run_times": {"this_property": ["r²SCAN single point with band energies, 7 runs (40 atoms, 96 k-points, spin-polarised): from 73 s to 6.7 min (both of those: bands at 160 k-points) on 16 vCPUs, summing to 22 min.", "BoltzTraP2, band interpolation and Boltzmann transport (40 atoms, 6 bands, 401 irreducible k-points): 4 s on 4 vCPUs (AMD EPYC).", "Together these used 5.9 vCPU-hours."]}}